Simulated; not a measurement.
{"formula": "In2S3", "space_group": "R-3c", "property": "Seebeck coefficient against doping and temperature", "of": {"carriers": "holes"}, "method": {"name": "Boltzmann equation at a constant relaxation time, on r²SCAN's bands with spin–orbit coupling", "program": "The DFT code and BoltzTraP2 26.3.1"}, "notes": ["BoltzTraP2 interpolated the bands from 175 k-points that symmetry leaves distinct, and misses further points near the edges by about 3 meV.", "Each mass is that of one parabolic band with as many holes and the same conductivity or Seebeck coefficient. Those are of the holes alone, and count the undoped crystal's own among them.", "The values without an axis are for grains of all orientations side by side.", "While one sign of carrier conducts, the coefficient depends on how the relaxation time changes with energy, and not on its length. The second set of values has scattering in proportion to the density of states, which in doped crystals missed measurements by more, nearly always falling short, and sometimes had the wrong sign.", "Doping only moves the Fermi level in the static crystal's bands, which is crude at 10²¹ per cm³. Phonon drag and polarons are left out, and whether the crystal can be so doped or so heated isn't calculated.", "The remaining notes are on the crystal's structure and ground state.", "The measured crystal that matches it was made under high pressure, and may be only metastable at normal pressure.", "A real form can lie above another if it is made at high pressure or temperature. DFT can also misrank two forms, as r²SCAN puts rutile above anatase, and hcp Co above bcc."], "caution": "Some of these results are doubtful; see the notes after them.", "structure": {"cell": {"a": 6.6, "c": 17.729}, "sites": [["In", "12c", 0, 0, 0.1456], ["S", "18e", 0.2996, 0, 0.25]], "relaxed_in": "r²SCAN", "starting_structure": "a measured one from the Crystallography Open Database"}, "values": {"net_doping_per_cm3": [1e+18, 1e+19, 1e+20, 1e+21], "seebeck_coefficient_microvolt_per_K": {"300 K": [637, 439, 246, 86], "600 K": [738, 540, 343, 166], "900 K": [575, 599, 404, 216]}, "seebeck_coefficient_with_scattering_by_density_of_states_microvolt_per_K": {"300 K": [575, 378, 188, 40], "600 K": [651, 471, 275, 96], "900 K": [-631, 168, 329, 146]}, "seebeck_coefficient_by_axis_microvolt_per_K": {"a": {"300 K": [630, 432, 238, 77], "600 K": [726, 528, 332, 154], "900 K": [554, 590, 395, 209]}, "c": {"300 K": [654, 457, 264, 103], "600 K": [759, 561, 365, 184], "900 K": [610, 614, 419, 227]}}, "conductivity_over_relaxation_time_1e18_per_ohm_m_s": {"300 K": [0.029, 0.29, 2.8, 21], "600 K": [0.021, 0.21, 2.0, 17], "900 K": [0.019, 0.16, 1.6, 14]}, "conductivity_over_relaxation_time_by_axis_1e18_per_ohm_m_s": {"a": {"300 K": [0.031, 0.31, 2.9, 20], "600 K": [0.02, 0.2, 2.0, 16], "900 K": [0.018, 0.15, 1.4, 13]}, "c": {"300 K": [0.026, 0.26, 2.5, 22], "600 K": [0.022, 0.22, 2.1, 20], "900 K": [0.021, 0.18, 1.8, 17]}}, "undoped_seebeck_coefficient_microvolt_per_K": {"600 K": -659, "900 K": -438}, "undoped_seebeck_coefficient_with_scattering_by_density_of_states_microvolt_per_K": {"600 K": -772, "900 K": -481}, "undoped_seebeck_coefficient_by_axis_microvolt_per_K": {"a": {"600 K": -662, "900 K": -446}, "c": {"600 K": -654, "900 K": -424}}, "undoped_conductivity_over_relaxation_time_1e18_per_ohm_m_s": {"600 K": 0.00053, "900 K": 0.026}, "undoped_conductivity_over_relaxation_time_by_axis_1e18_per_ohm_m_s": {"a": {"600 K": 0.00053, "900 K": 0.026}, "c": {"600 K": 0.00054, "900 K": 0.027}}, "undoped_carriers_of_each_sign_per_cm3": {"600 K": 2100000000000000.0, "900 K": 1.1e+17}, "fermi_level_below_the_valence_band_top_eV": {"300 K": [-0.13, -0.07, -0.01, 0.09], "600 K": [-0.33, -0.21, -0.08, 0.06], "900 K": [-0.55, -0.37, -0.19, 0.0]}, "conductivity_mass_in_electron_masses": {"300 K": [0.97, 0.97, 1.0, 1.4], "600 K": [1.4, 1.4, 1.4, 1.6], "900 K": [1.8, 1.8, 1.8, 2.0]}, "seebeck_mass_in_electron_masses": {"300 K": [3.0, 3.0, 3.0, 3.0], "600 K": [3.3, 3.3, 3.3, 3.5], "900 K": [3.6, 3.6, 3.6, 3.7]}, "highest_power_factor_over_relaxation_time_1e10_W_per_m_K2_s": {"300 K": 20, "600 K": 47, "900 K": 66}, "doping_at_that_power_factor_per_cm3": {"300 K": 3e+20, "600 K": 1e+21, "900 K": 1e+21}, "seebeck_coefficient_at_that_power_factor_microvolt_per_K": {"300 K": 160, "600 K": 166, "900 K": 216}, "gap_of_these_bands_eV": 1.01}, "ground_state": {"method": "r²SCAN", "program": "dft", "energy_above_hull_meV_per_atom": 21, "magnetic_order": "none"}, "notes_on_the_results": {"notes": ["The undoped crystal's own electrons and holes change the coefficient by 10 μV/K or more up to 10¹⁸ per cm³ at 900 K, and the second set's often at heavier doping and lower temperature too. Those values hang on the gap, and on giving electrons and holes the same relaxation time. r²SCAN usually makes a gap too narrow. HSE06 gives these bands a gap of 1.40 eV.", "The bands have a gap of 1.01 eV, against a gap of 1.01 eV without spin–orbit coupling.", "Within 0.3 eV of their top, the valence bands have maxima at a point near k = (0.17, 0.17, 0) (6 valleys), at a point near k = (0.26, 0, 0.06) (6 valleys, 0.15 eV lower), at the zone-boundary point k = (0, 0.5, 1) (3 valleys, 0.17 eV lower), at the zone-boundary point k = (0, 0.5, 1) (3 valleys, 0.23 eV lower) and further off at other points. Here k is in the reciprocal axes of the conventional cell. Valleys with a barrier of under 15 meV between them count as one.", "The undoped values hang on the gap, and the coefficient above all on the assumption that electrons and holes have the same relaxation time. At 600 K they hold only for a perfect crystal, since a real one's defects can outnumber so few carriers. At 600 K the coefficient can be tens of μV/K off, since the sums count no state over 18 kT from the Fermi level. At 300 K the gap is too wide for the sums to give them.", "The highest power factor is sought among the dopings of 10¹⁷ to 10²¹ per cm³ that give the coefficient the carriers' own sign, and leave the Fermi level within 0.5 eV of the gap. At 600 and 900 K it is still rising at one of those limits.", "The remaining notes are on the crystal's structure and ground state.", "The crystal lies 21 meV per atom above another structure of this formula, a measured one (COD 4000813) in space group I4_1/amd.", "At its size, the gap in r²SCAN is typically 20 to 40% too narrow, by our tests, and can be under half the real one."], "on_the_method": {"known_error": "In our only tests with gaps over 1 eV in r²SCAN, on three oxides and TiCoSb, whose gaps reach 2.2 eV, it fell short of all 14 measured coefficients, typically by a third."}}, "run_times": {"this_property": ["r²SCAN+SOC single point with band energies, 4 runs (10 atoms, 50 k-points): from 6 s (bands at 8 k-points) to 14 s (bands at 117 k-points) on 16 vCPUs (AMD EPYC), summing to 41 s.", "BoltzTraP2, band interpolation and Boltzmann transport (10 atoms, 10 bands, 175 irreducible k-points): 11 s on 4 vCPUs (AMD EPYC).", "BoltzTraP2, band interpolation and search for valleys (10 atoms, 10 bands, 175 irreducible k-points): 8 s on 4 vCPUs (AMD EPYC).", "Together these used 12 vCPU-minutes."]}}